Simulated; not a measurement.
{"formula": "TmCd", "space_group": "Pm-3m", "property": "relaxed structure and ground state", "method": {"name": "BEEF-vdW", "program": "VASP 6.6.1", "in_general": "The crystal is relaxed with density functional theory in VASP, a plane-wave PAW code, using BEEF-vdW, a nonlocal van der Waals functional that was trained on molecules, solids and surfaces, with spin. DFT starts from a learned potential's guess (PET-MAD or PET-OMat) where that lies near the starting structure, and from the starting structure too where the guess goes far. A few collinear magnetic orders are tried wherever a moment survives, and the relaxation keeps the starting symmetry unless such an order lowers it. All this is at 0 K, for perfectly ordered crystals, without zero-point energy, spin–orbit coupling or a Hubbard U. VASP gives the energies, forces and stresses, and our own optimiser moves the atoms and the cell, with the stress corrected for the finite cutoff.", "caveats": ["Holding 4f in the core can leave false steps in formation energy against La and Lu, which keep it in the valence. We haven't measured them in BEEF-vdW. A frozen 4f shell overstates the lanthanides' contraction. In our r²SCAN tests against measured cells, insulators' volumes were typically 2% too large with Pr or Nd and 1 to 2% too small with Dy to Tm, against 0.5% too large with Y, La or Lu.", "Our PAW files hold the 4f electrons of Tm in the core, as those of a trivalent ion, so its 4f moments and levels are left out unless a method treats that shell by name."]}, "notes": ["Tm is calculated as trivalent, with its 4f electrons held in the core, so their moment and levels are left out.", "Holding 4f in the core can leave false steps in formation energy against La and Lu, which keep it in the valence. We haven't measured them in BEEF-vdW. A frozen 4f shell overstates the lanthanides' contraction. In our r²SCAN tests against measured cells, insulators' volumes were typically 2% too large with Pr or Nd and 1 to 2% too small with Dy to Tm, against 0.5% too large with Y, La or Lu."], "values": {"volume_Å3_per_atom": 25.6, "density_g_per_cm3": 9.13, "formation_energy_eV_per_atom": -0.278, "band_gap_eV": 0.0, "magnetic_order_without_4f_moments": "none"}, "structure": {"cell": {"a": 3.713}, "sites": [["Tm", "1a", 0, 0, 0], ["Cd", "1b", 0.5, 0.5, 0.5]], "relaxed_in": "BEEF-vdW", "starting_structure": "a measured one from the Crystallography Open Database", "before_relaxation": {"space_group": "Pm-3m", "cell": {"a": 3.645}, "sites": [["Tm", "1a", 0, 0, 0], ["Cd", "1b", 0.5, 0.5, 0.5]]}}, "measured": ["Measured at an unlisted temperature: a = 3.645 Å (Dopovidi Akademii Nauk Ukrains'koi RSR, page 1025, 1966; COD 1524774). The relaxed volume is 5.7% larger."], "notes_on_the_results": {"notes": ["Relaxed TmCd: space group Pm-3m, 2 atoms in the primitive cell, 25.60 Å³ per atom, 9.13 g/cm³", "Neighbours: Tm has 8 Cd at 3.22 Å and 6 Tm at 3.71 Å. Cd has 8 Tm at 3.22 Å and 6 Cd at 3.71 Å.", "Formation energy: −0.278 eV per atom, from hcp Tm (space group P6_3/mmc) and hcp Cd (space group P6_3/mmc).", "Magnetism: no moments. No lower state came from starting with parallel spins. Tm's 4f moment is left out, since its 4f electrons are held in the core.", "Band gap (BEEF-vdW): none, so it is a metal. The density of states at the Fermi level, averaged over about 0.1 eV, is 0.98 per eV per atom."]}, "run_times": {"this_calculation": ["The learned potential PET-OMat, first guess at the structure, which DFT may not use (2 atoms): 10 s on 4 vCPUs (Intel Xeon).", "VASP, BEEF-vdW single point, 3 runs (2 atoms, light settings): from 12 s (686 k-points) to 19 s (5×5×5 k-mesh, spin-polarised) on 16 vCPUs, summing to 49 s.", "The learned potential PET-OMat, finite-difference Hessian to precondition DFT's relaxation, 2 runs (2 atoms): 8 to 11 s each on 4 vCPUs (Intel Xeon).", "VASP, BEEF-vdW relaxation, 2 runs (2 atoms): 18 s (11×11×11 k-mesh, 2 steps) and 39 s (2,000 k-points, 3 steps) on 16 vCPUs (Intel Xeon).", "VASP, BEEF-vdW single point with band energies (2 atoms, 864 k-points, bands at 85 k-points): 30 s on 16 vCPUs (AMD EPYC).", "Together these used 38 vCPU-minutes."]}}